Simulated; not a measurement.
{"material": "amorphous SiO₂/largely crystalline HfO₂ with an oxide layer of 75% Al and 25% Sc", "family": "dipole layers between amorphous silica and largely crystalline hafnia", "design": {"dopant": "Sc", "codopant": "Al", "share": 75}, "added_cations_1e14_per_cm2": {"Al": 5.44, "Sc": 1.81}, "method": "Learned potentials made this structure. NEP89 quenched the two films, and PET-MAD relaxed them, and then, with every mass set to 25 u, melted the middle of the stack at 5000 K, held it at 3200 K for 4.5 ps, cooled it to 1400 K in 9 ps and then to 100 K, and relaxed it. r²SCAN at 500 eV (PAW, Γ point, dipole correction) then relaxed it for up to 12 steps, towards 0.12 eV/Å. Atoms tagged 0 stayed where the potentials put them, and those tagged 2 moved as one body. The undoped stacks' and crystalline oxides' values were calculated beforehand in the DFT code, with the same PAW files. A threshold shift is the vacuum step of a blank, which is the same stack with a layer of HfO₂, less this stack's.", "check_against_measurements": "This method missed its check: for six elements, differences between mean shifts were 0.32 V off, where 0.25 was allowed and predicting no change gives 0.44. That supports a large change's direction, and not its size. The other quantities are unchecked. Measured with Al alone, in other stacks: +40 mV for each 10¹⁴/cm² (Suarez-Segovia et al., IEEE Electron Device Letters), and +0.12 V for 0.56 nm of its oxide (Zheng et al., IEEE Transactions on Electron Devices, 2022). Measured with Sc alone, in other stacks: −0.05 V for a whole film of its oxide, with fixed charge taken out (Adachi et al., ECS Transactions 11(4), 157, 2007).", "limits": "There is no silicon channel, gate metal or fixed charge, and the layer was put at the interface by hand. The potentials have no explicit long-range electrostatics. PET-MAD's energies favour large dipoles more than r²SCAN's do, so it probably exaggerates differences between layers. The slab's free faces can set its gap. The melt's height is fixed by an assumed volume for each oxide, which the added thickness mostly repeats.", "note": "This is one small glass. Its step scatters from glass to glass by 0.6 to 1.2 V, depending on the layer, so only the mean of many is a prediction. A state's shares are as the DFT code divides it among the atoms, and another division would give other shares.", "zero_of_the_shifts": "The blank only adds HfO₂ to HfO₂, which should shift nothing, yet its vacuum step lies 0.26 ± 0.05 V from that of the stack with no layer, for an unknown cause. So the zero of these shifts is unsure by about that much, and those from the blank were mostly more negative than the measured ones.", "threshold_shift_of_all_cells_V": {"mean": 0.098, "standard_error": 0.076, "cells": 128, "mean_from_the_stack_with_no_layer": 0.363}, "r2SCAN": {"vacuum_step_hafnia_less_silica_eV": -2.105, "slab_gap_eV": 3.777, "highest_filled_state_shares": {"O": 0.94, "Si": 0.01, "Hf": 0.04, "Al": 0.01, "Sc": 0.0}, "lowest_empty_state_shares": {"O": 0.45, "Si": 0.0, "Hf": 0.55, "Al": 0.0, "Sc": 0.0}, "threshold_shift_V": 1.309, "largest_force_left_eV_per_angstrom": 0.046, "dopants": {"Al": {"effective_coordination_number": 4.17, "oxygen_bond_angstrom": 1.784, "share_of_its_oxygens_on_Si": 0.26, "share_of_its_oxygens_on_Hf": 0.74}, "Sc": {"effective_coordination_number": 5.76, "oxygen_bond_angstrom": 2.141, "share_of_its_oxygens_on_Si": 0.11, "share_of_its_oxygens_on_Hf": 0.89}}, "Si_O_Si_bridges": 43, "oxygens_on_one_Si": 10, "O_O_bonds": 0}, "structure_from_the_learned_potentials": {"cell_angstrom": [10.5, 10.5, 29.0], "elements": "O Si O O Si O O O Si O O O Si Si O O Si O O Si Si Si O O O O O O O Si Si O O Si O Si Si O Si O O O O O O O Si O O Si O Si O Si O Si O O O Si O O O Si O O Si Si O O O O O O Hf O O Hf O Hf O Hf O O Hf O O O O O O Hf O O Hf Hf O O Hf O Hf O O O O O O Hf Hf Hf O Hf O Hf Hf O Hf O O O O Hf O O O Hf Hf O O Hf O O O Hf O O Hf O O O Hf O O O Al O O Al O O O Al O O O Al Al O Sc O O Sc O Al", "tags": "11101001111001111000000001101101110011010000100011111010011010010000101122212222121121212211212111112211211111222112112211221221122212111222122111111111111111111111", "positions_angstrom": [[2.4, 9.959, 10.95], [8.193, 9.171, 11.952], [5.984, 6.18, 9.399], [5.727, 4.44, 7.572], [3.802, 7.7, 14.082], [9.86, 3.636, 6.172], [4.069, 10.345, 7.911], [7.608, 8.03, 10.883], [1.44, 0.567, 11.69], [6.822, 3.734, 9.821], [7.995, 6.425, 14.259], [3.89, 1.062, 5.568], [5.192, 7.603, 6.356], [6.609, 1.184, 12.452], [2.171, 5.435, 12.806], [3.218, 5.745, 9.39], [1.644, 6.181, 9.575], [2.062, 2.992, 5.921], [9.553, 6.292, 6.33], [6.739, 4.906, 8.729], [4.602, 10.347, 6.365], [10.162, 10.208, 6.798], [0.714, 2.523, 8.108], [4.682, 3.587, 5.484], [3.867, 2.398, 7.827], [8.943, 8.637, 13.263], [2.423, 1.699, 12.447], [0.279, 1.008, 6.001], [8.759, 2.119, 9.097], [8.503, 8.68, 9.63], [3.622, 2.554, 6.207], [1.705, 7.575, 10.431], [7.466, 1.606, 11.175], [9.369, 7.216, 13.882], [6.201, 0.14, 6.533], [4.479, 6.776, 9.2], [2.93, 8.443, 11.065], [0.552, 1.37, 10.564], [4.22, 1.172, 8.853], [3.474, 1.623, 10.176], [7.399, 4.626, 5.596], [4.439, 8.884, 5.658], [8.222, 4.952, 8.043], [5.248, 6.187, 5.562], [5.885, 1.378, 9.126], [1.017, 6.368, 8.038], [5.783, 4.693, 5.979], [9.318, 7.638, 8.666], [10.282, 6.516, 12.759], [0.69, 5.249, 12.226], [4.176, 3.642, 11.926], [3.836, 2.103, 11.693], [0.704, 10.292, 12.898], [8.778, 4.847, 6.496], [5.005, 1.116, 12.214], [7.301, 9.563, 7.036], [8.658, 9.953, 6.257], [10.497, 3.967, 12.91], [4.438, 6.098, 14.02], [10.303, 7.266, 7.422], [7.094, 10.131, 12.661], [10.142, 0.188, 8.352], [4.367, 7.405, 7.727], [7.224, 2.162, 9.707], [7.586, 9.566, 8.638], [0.325, 8.695, 6.768], [10.347, 1.604, 9.119], [0.586, 2.57, 6.493], [0.773, 5.207, 10.564], [6.732, 8.081, 6.633], [9.219, 9.693, 10.746], [4.255, 8.033, 10.215], [8.747, 9.342, 21.502], [5.247, 6.619, 21.701], [1.748, 8.093, 23.087], [7.096, 8.064, 19.357], [3.489, 1.698, 23.51], [10.494, 0.257, 21.98], [5.24, 4.09, 21.504], [10.494, 5.506, 21.987], [7.212, 2.628, 19.932], [5.249, 8.092, 23.091], [3.415, 5.301, 19.861], [10.48, 10.442, 15.95], [6.995, 0.255, 21.988], [2.726, 0.255, 14.832], [6.993, 1.695, 23.516], [3.523, 10.234, 19.879], [10.497, 9.388, 23.454], [1.745, 6.619, 21.699], [6.716, 1.397, 16.123], [7.079, 6.474, 18.223], [1.744, 1.369, 21.695], [8.926, 6.162, 17.727], [8.741, 2.842, 23.092], [10.354, 1.716, 16.648], [1.992, 9.893, 17.821], [1.836, 6.906, 18.012], [0.141, 6.56, 16.847], [2.953, 4.574, 17.525], [1.742, 2.841, 23.088], [7.0, 9.389, 23.464], [3.382, 2.386, 19.63], [9.097, 2.88, 15.352], [3.497, 6.949, 23.51], [5.195, 10.39, 17.779], [3.698, 1.995, 16.541], [4.571, 3.843, 16.529], [9.219, 2.608, 19.846], [1.236, 9.57, 14.679], [10.494, 1.694, 23.512], [3.495, 5.506, 21.985], [8.746, 6.619, 21.7], [3.122, 1.001, 18.184], [2.069, 3.785, 19.277], [8.744, 1.372, 21.698], [1.936, 8.633, 19.236], [7.969, 10.07, 17.561], [3.499, 9.391, 23.462], [10.498, 6.946, 23.515], [6.892, 7.731, 16.554], [8.794, 9.492, 19.29], [5.252, 9.34, 21.506], [5.245, 1.368, 21.702], [6.712, 5.28, 19.801], [8.748, 8.093, 23.088], [6.994, 5.504, 21.989], [0.063, 4.08, 19.611], [3.99, 7.791, 18.985], [3.494, 0.255, 21.985], [6.985, 4.137, 23.465], [1.751, 9.34, 21.501], [0.304, 5.042, 15.752], [5.241, 2.843, 23.09], [6.959, 0.066, 19.9], [10.016, 0.604, 19.845], [5.325, 9.232, 19.445], [8.736, 4.092, 21.507], [6.999, 6.945, 23.516], [1.742, 4.09, 21.505], [6.247, 6.452, 15.158], [10.487, 4.137, 23.461], [3.49, 4.14, 23.462], [8.829, 2.214, 17.953], [3.618, 4.638, 13.241], [6.38, 4.316, 15.509], [10.427, 8.378, 19.132], [10.478, 3.739, 14.613], [1.103, 2.497, 15.204], [3.374, 8.189, 12.603], [1.335, 2.133, 18.02], [7.336, 2.759, 15.148], [5.212, 8.286, 14.724], [2.499, 7.94, 14.99], [6.933, 2.215, 13.594], [5.843, 3.726, 19.799], [2.774, 1.982, 14.957], [5.155, 5.892, 17.24], [6.885, 1.446, 18.165], [3.651, 3.519, 14.613], [10.228, 7.696, 15.22], [6.474, 9.806, 16.215], [5.546, 3.15, 18.153], [3.543, 6.18, 18.262]]}, "structure_after_r2SCAN": {"cell_angstrom": [10.5, 10.5, 29.0], "elements": "O Si O O Si O O O Si O O O Si Si O O Si O O Si Si Si O O O O O O O Si Si O O Si O Si Si O Si O O O O O O O Si O O Si O Si O Si O Si O O O Si O O O Si O O Si Si O O O O O O Hf O O Hf O Hf O Hf O O Hf O O O O O O Hf O O Hf Hf O O Hf O Hf O O O O O O Hf Hf Hf O Hf O Hf Hf O Hf O O O O Hf O O O Hf Hf O O Hf O O O Hf O O Hf O O O Hf O O O Al O O Al O O O Al O O O Al Al O Sc O O Sc O Al", "tags": "11101001111001111000000001101101110011010000100011111010011010010000101122212222121121212211212111112211211111222112112211221221122212111222122111111111111111111111", "positions_angstrom": [[2.316, 9.826, 10.923], [8.142, 9.018, 11.944], [5.98, 6.174, 9.404], [5.727, 4.44, 7.572], [3.697, 7.366, 14.007], [9.86, 3.636, 6.172], [4.069, 10.345, 7.911], [7.524, 7.964, 10.818], [1.322, 0.38, 11.669], [6.836, 3.734, 9.833], [7.877, 5.984, 13.989], [3.89, 1.062, 5.568], [5.192, 7.603, 6.356], [6.523, 1.019, 12.365], [2.028, 5.147, 12.722], [3.234, 5.712, 9.368], [1.64, 6.076, 9.539], [2.062, 2.992, 5.921], [9.553, 6.292, 6.33], [6.739, 4.906, 8.729], [4.602, 10.347, 6.365], [10.162, 10.208, 6.798], [0.714, 2.523, 8.108], [4.682, 3.587, 5.484], [3.867, 2.398, 7.827], [8.783, 8.325, 13.241], [2.393, 1.445, 12.496], [0.279, 1.008, 6.001], [8.762, 2.121, 9.115], [8.47, 8.641, 9.62], [3.622, 2.554, 6.207], [1.642, 7.43, 10.449], [7.433, 1.492, 11.145], [9.228, 6.85, 13.729], [6.201, 0.14, 6.533], [4.479, 6.776, 9.2], [2.852, 8.32, 11.055], [0.524, 1.307, 10.576], [4.22, 1.172, 8.853], [3.346, 1.481, 10.131], [7.399, 4.626, 5.596], [4.439, 8.884, 5.658], [8.222, 4.952, 8.043], [5.248, 6.187, 5.562], [5.856, 1.404, 9.148], [1.017, 6.368, 8.038], [5.783, 4.693, 5.979], [9.318, 7.638, 8.666], [10.168, 6.272, 12.562], [0.573, 4.988, 12.078], [4.116, 3.408, 11.828], [3.77, 1.873, 11.639], [0.55, 10.065, 12.816], [8.778, 4.847, 6.496], [4.936, 0.838, 12.06], [7.301, 9.563, 7.036], [8.658, 9.953, 6.257], [10.354, 3.695, 12.718], [4.325, 5.774, 13.833], [10.303, 7.266, 7.422], [7.091, 10.016, 12.678], [10.142, 0.188, 8.352], [4.367, 7.405, 7.727], [7.222, 2.16, 9.714], [7.586, 9.566, 8.638], [0.325, 8.695, 6.768], [10.347, 1.604, 9.119], [0.586, 2.57, 6.493], [0.758, 5.02, 10.428], [6.732, 8.081, 6.633], [9.197, 9.58, 10.789], [4.215, 7.995, 10.241], [8.567, 8.554, 21.245], [5.068, 5.832, 21.444], [1.568, 7.306, 22.83], [6.888, 7.34, 19.101], [3.31, 0.91, 23.254], [10.314, -0.531, 21.724], [5.061, 3.302, 21.247], [10.314, 4.718, 21.73], [7.024, 1.873, 19.692], [5.07, 7.305, 22.834], [3.242, 4.572, 19.645], [10.326, 9.967, 15.736], [6.816, -0.532, 21.731], [2.571, -0.217, 14.643], [6.814, 0.907, 23.259], [3.343, 9.558, 19.608], [10.318, 8.601, 23.197], [1.566, 5.831, 21.442], [6.631, 0.823, 15.852], [6.86, 5.733, 17.993], [1.564, 0.582, 21.438], [8.717, 5.473, 17.534], [8.562, 2.054, 22.835], [10.226, 1.242, 16.374], [1.908, 9.221, 17.488], [1.672, 6.236, 17.832], [-0.081, 6.079, 16.736], [2.744, 3.908, 17.328], [1.562, 2.054, 22.831], [6.821, 8.601, 23.207], [3.257, 1.683, 19.335], [8.967, 2.453, 15.142], [3.317, 6.162, 23.254], [5.033, 9.758, 17.502], [3.549, 1.452, 16.23], [4.388, 3.302, 16.336], [9.037, 1.855, 19.607], [1.105, 9.097, 14.51], [10.314, 0.907, 23.255], [3.316, 4.718, 21.729], [8.567, 5.832, 21.443], [3.03, 0.35, 17.83], [1.896, 3.055, 19.033], [8.564, 0.585, 21.441], [1.787, 8.007, 18.94], [7.775, 9.398, 17.303], [3.32, 8.604, 23.205], [10.319, 6.159, 23.258], [6.72, 7.084, 16.367], [8.59, 8.753, 18.986], [5.073, 8.552, 21.249], [5.066, 0.581, 21.445], [6.542, 4.521, 19.572], [8.569, 7.305, 22.831], [6.815, 4.717, 21.732], [-0.12, 3.326, 19.406], [3.772, 7.122, 18.812], [3.315, -0.532, 21.728], [6.805, 3.35, 23.208], [1.572, 8.553, 21.244], [0.16, 4.601, 15.585], [5.062, 2.056, 22.833], [6.776, -0.666, 19.641], [9.832, -0.165, 19.588], [5.139, 8.556, 19.174], [8.556, 3.304, 21.25], [6.819, 6.158, 23.259], [1.562, 3.303, 21.248], [6.158, 5.924, 14.906], [10.307, 3.35, 23.204], [3.311, 3.353, 23.205], [8.671, 1.55, 17.703], [3.465, 4.341, 13.132], [6.313, 3.897, 15.484], [10.243, 7.69, 18.629], [10.339, 3.347, 14.412], [0.958, 2.064, 14.933], [3.212, 8.008, 12.602], [1.21, 1.468, 17.747], [7.217, 2.326, 15.057], [5.135, 7.925, 14.594], [2.405, 7.496, 14.939], [6.666, 2.119, 13.476], [5.655, 2.976, 19.546], [2.618, 1.537, 14.606], [4.894, 5.286, 17.117], [6.72, 0.767, 17.902], [3.501, 3.145, 14.436], [10.065, 7.234, 15.093], [6.318, 9.213, 15.902], [5.396, 2.464, 17.884], [3.332, 5.507, 18.092]]}, "run_times": ["melt and quench of 2 cells with the learned potential PET-MAD, 64 runs (164 atoms): 2,439 to 7,395 s each on 4 vCPUs (AMD EPYC, Intel Xeon).", "r²SCAN relaxation, 128 runs (164 atoms): 96 to 941 s each on 16 vCPUs (AMD EPYC, Intel Xeon).", "HSE06 single point, 4 runs (164 atoms): 360 to 808 s each on 16 vCPUs (AMD EPYC, Intel Xeon)."]}